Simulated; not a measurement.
{"property": "core-level binding energies and their shifts (XPS)", "surface": "bare C54-TiSi₂(001)", "species": "C2H2 (acetylene), adsorbed whole. 2 of its C are each bonded to 1 Si and 1 Ti of the surface.", "structure_from": "r²SCAN+rVV10 in our DFT code relaxed it, after a search with a learned potential. It's the lowest structure found in which the adsorbate stays whole, and its reactions, which may lead lower, weren't searched for. In that functional it lies at -3.20 eV from the clean slab and the free adsorbate.", "series": ["Core levels after adsorption of the C2 hydrocarbons on bare C54-TiSi₂(001), changing the order of the C–C bond", "Core levels after adsorption of C2H2 on bare silicides and aluminides, changing the compound"], "slab": "The slab was cut from the bulk crystal, with 4 atomic layers. The lowest 2 are held at the bulk's places. Here its cell has 32 Ti, 64 Si, 2 C and 2 H in all, on 1.57 nm², which makes 0.64 of the added species per nm². This four-layer slab takes a slight (2×1) distortion, which is calculated and not a measured one. The clean face is metastable, as a rearranged form of a slab of 96 atoms lies about 1.1 eV lower in r²SCAN+rVV10.", "definition": "A binding energy is the energy that takes one electron out of that atom's core shell, with the other electrons relaxed and the nuclei held, as in the main line of an X-ray photoelectron spectrum (XPS). It counts from the Fermi level. For a shift from a gas, the clean face's work function is added. A shift is this line less the other, so that a positive one is a higher binding energy. Its initial-state part is the change in the depth of the shell's Kohn–Sham level without a hole, and its final-state part is the rest, which is negative where the hole is better screened. Satellites, multiplets and vibrations are left out.", "method": "Plane-wave PAW DFT in VASP 6.6.1, in r²SCAN, RPBE and PBEsol, all on that one structure, with a cutoff of 450 eV, real-space projectors, Gaussian smearing of 0.15 eV, a Γ-centred 3×3 mesh, and the Coulomb kernel cut off across the vacuum. The PAW files are Ti_sv, Si_GW, C and H. Each energy is the difference of two self-consistent total energies, with and without the hole (ΔSCF). The hole is spherical and has no spin, and the rest of the core is frozen. The runs have no spin. The electron goes to the Fermi level. Our own classical correction, for a charge and its mirror image with the calculated dipole, takes out the repulsion of the hole's periodic images. Charges are Bader's, from critic2, and count the hole's own. They're only a rough guide to a shift, since a hole makes its atom's basin swell, and the border between two atoms of one element moves easily. So a species' gain of Bader electrons overstates what the hole draws from the slab, most of all where its atom is bonded to the surface. A bond here is a distance within about 0.4 Å of the sum of two covalent radii.", "scale": "The calculation gives only differences, so each functional is made to match one measured line of each element, which no shift depends on: C 1s at 290.84 eV in CH4 gas (as given by Wang and Chong, 2025); Ti 2p3/2 at 453.8 eV from the Fermi level in titanium (as given by the X-Ray Data Booklet); Si 2p3/2 at 107.1 eV in SiH4 gas (our estimate from the 107.3 eV that Ozaki et al., 2016 give for Si 2p, which we take for the doublet's centre).", "known_errors": "Our lab check was on faces of metals, clean and with atoms or small molecules. r²SCAN missed 19 measured shifts of the substrate's own top atoms by 0.07 eV on average, or 20% of their mean size (RPBE by 0.06 eV and PBEsol by 0.06 eV), and by 0.1 at most, and had the right sign in 15 of the 15 of 0.2 eV or more. It missed 34 binding energies by 0.20 eV on average, or 0.05% (RPBE by 0.26 eV and PBEsol by 0.27 eV), and by 0.7 at most. In a change of those from one species or surface to another it missed by 0.29 eV, or 23% of the changes' mean size. That met our own marks. It had no case like this one, with such a species on this sort of substrate, so these values' errors may be larger. The scale of Ti is set in a metallic crystal, and carries over to other materials less well. On such scales r²SCAN's binding energies of gases were off from measurements by -0.1 to +0.1 eV for Sn, -1.2 to -0.3 eV for Ti, -1.1 to -0.3 eV for Cr, +0.3 to +0.4 eV for Fe and +0.2 to +0.9 eV for Co (at most 0.3%), and no other element was tested. A distance between such a line and another element's has that error too, and shifts between like compounds should be surer. On the molecules by which we chose the PAW files, r²SCAN's shifts differed on average from those of all-electron PySCF, whose whole core relaxes, by 0.05 eV for C (1%; 10 molecules; 0.03 eV in the final-state part alone), 0.09 eV for Ti (3%; 3 molecules; 0.10 eV in the final-state part alone) and 0.18 eV for Si (7%; 6 molecules; 0.11 eV in the final-state part alone). In tests on Al, Cu or Ru, a line moved by 0.02 eV on average and 0.07 at most with the holes twice as far apart, at the same coverage (6 holes, in PBEsol); by 0.01 eV on average and 0.02 at most with a finer k-mesh (6 holes, in PBEsol); by 0.04 eV on average and 0.14 at most with a cutoff of 600 eV and exact projectors (6 holes, in r²SCAN). At the top of a tall species the holes' distance moved one by 0.11 eV. No thicker slab of a metal was tested. No shift of a surface species from a free molecule was checked against measurements, and such a one also has the error of the face's vacuum level. The lines are for this coverage, and include the field of the species in the other cells. In three PBEsol tests outside metals, a quarter of the coverage moved a line by 0.14 to 0.37 eV, or 14 to 27% of the species' change to the vacuum level. A line also depends on its structure: bonds 0.02 Å shorter moved one molecule's Hf 4f by 0.22 eV.", "substrate": {"about": "Its own lines are of a hole in a supercell of 108 atoms of the bulk crystal, at the slab's calculated lattice. The scales' crystals have lattices of their own, so even a pure metal's line can differ a little from the one that sets its scale.", "binding_energy_eV": {"Ti 2p3/2": {"r²SCAN": 453.35, "RPBE": 453.39, "PBEsol": 453.36}, "Si 2p3/2": {"r²SCAN": 98.97, "RPBE": 99.08, "PBEsol": 99.16}}, "clean_face's_work_function_eV": {"r²SCAN": 3.76, "RPBE": 3.66, "PBEsol": 3.84}, "work_function_with_the_species_in_r²SCAN_eV": 3.76}, "lines": [{"line": "C 1s", "atom": "C1", "which_is": "C in C2H2, bonded to H and C, and to Si and Ti of the surface", "atoms_like_it_with_itself": 2, "bond_lengths_ang": {"H": [1.09], "C": [1.39], "surface Si": [1.86], "surface Ti": [2.34]}, "height_over_the_clean_face's_outermost_heavy_atom_ang": 1.6, "binding_energy_eV": {"r²SCAN": 283.04, "RPBE": 283.08, "PBEsol": 283.22}, "shifts": [{"from": "free C2H2's C bonded to H and C", "eV": {"r²SCAN": -4.56, "RPBE": -4.55, "PBEsol": -4.4}, "initial-state_part_in_r²SCAN_eV": -0.35, "final-state_part_in_r²SCAN_eV": -4.21}], "in_r²SCAN": {"bader_charge_without_and_with_the_hole_e": [-0.91, -1.57], "species'_gain_of_bader_electrons_with_the_hole": 0.79, "correction_for_the_hole's_images_already_included_eV": 0.0}}, {"line": "Ti 2p3/2", "atom": "Ti2", "which_is": "surface Ti bonded to 8 Si, and to 2 C of the species", "atoms_like_it_with_itself": 1, "bond_lengths_ang": {"Si": "2.54 to 2.86", "species C": [2.34, 2.35]}, "height_over_the_clean_face's_outermost_heavy_atom_ang": 0.0, "binding_energy_eV": {"r²SCAN": 453.69, "RPBE": 453.71, "PBEsol": 453.68}, "shifts": [{"from": "the substrate's own line", "eV": {"r²SCAN": 0.34, "RPBE": 0.31, "PBEsol": 0.32}, "initial-state_part_in_r²SCAN_eV": 0.6, "final-state_part_in_r²SCAN_eV": -0.26}], "in_r²SCAN": {"bader_charge_without_and_with_the_hole_e": [1.29, 0.89], "correction_for_the_hole's_images_already_included_eV": 0.0}}, {"line": "Si 2p3/2", "atom": "Si3", "which_is": "surface Si bonded to 2 Si and 4 Ti, and to C of the species", "atoms_like_it_with_itself": 2, "bond_lengths_ang": {"Si": [2.59, 2.6], "Ti": [2.62, 2.65, 2.77, 2.94], "species C": [1.87]}, "height_over_the_clean_face's_outermost_heavy_atom_ang": 0.1, "binding_energy_eV": {"r²SCAN": 99.12, "RPBE": 99.19, "PBEsol": 99.28}, "shifts": [{"from": "the substrate's own line", "eV": {"r²SCAN": 0.14, "RPBE": 0.12, "PBEsol": 0.12}, "initial-state_part_in_r²SCAN_eV": 0.08, "final-state_part_in_r²SCAN_eV": 0.06}], "in_r²SCAN": {"bader_charge_without_and_with_the_hole_e": [0.25, -0.37], "correction_for_the_hole's_images_already_included_eV": 0.0}}], "agreement_of_the_functionals": {"shifts_whose_sign_they_agree_on": 3, "shifts_whose_sign_they_disagree_on": 0, "their_mean_span": "0.07 eV, or 4% of the shifts' mean size"}, "clean_face's_top_atoms'_binding_energies_in_r²SCAN_eV": ["Si bonded to 2 Si and 4 Ti, 0.1 Å deep: 99.04", "Ti bonded to 8 Si, 0.1 Å deep: 453.74", "Ti bonded to 10 Si, 2.2 Å deep: 453.35", "Ti bonded to 10 Si, 2.1 Å deep: 453.68", "Si bonded to 2 Si and 5 Ti, 2.2 Å deep: 99.11"], "structure": {"about": "In Å, with z along the outward normal. The atoms with lines are numbered, and the rest of the species and the slab's nearest atoms follow.", "cell_ang": [[12.547, 0.0, 0.0], [-1.763, 12.492, 0.0], [0.0, 0.0, 19.0]], "atoms": ["C1 0.00 0.00 0.00", "Ti2 1.22 1.16 -1.64", "Si3 -1.46 1.85 -1.48", "C -0.46 1.31 0.00", "H -0.27 2.00 0.82", "H 0.58 -0.42 0.82", "Si -0.44 -1.04 -1.48", "Si 1.71 -0.17 -3.74", "Si 0.76 2.51 -3.76", "Si 0.30 3.74 -1.66", "Si -1.86 2.99 -3.79", "Ti -2.34 4.31 -1.69", "Ti -1.01 0.40 -3.66", "Si -4.11 2.28 -1.62", "Si 3.96 0.43 -1.70", "Si 2.87 3.47 -1.69", "Si 2.09 -1.57 -1.61", "Ti -3.38 -0.37 -1.72", "Ti 3.48 1.98 -3.73", "Si -3.75 0.99 -3.78"]}, "run_times": ["the ground state of a slab in VASP, in PBEsol and then RPBE and then r²SCAN (100 atoms): 2,594 s on 16 vCPUs (AMD EPYC).", "a core hole of a slab in VASP, in PBEsol and then RPBE and then r²SCAN, 3 runs (100 atoms): 1,943 to 4,073 s each on 16 vCPUs (Intel Xeon)."]}